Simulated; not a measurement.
{"film": "amorphous In–Ga–Zn oxide (In:Ga:Zn = 1:3:6)", "defect": "one added H", "series": "Added H atoms in amorphous In–Ga–Zn oxide (In:Ga:Zn = 1:3:6), from site to site", "method": "Plane-wave PAW DFT in our DFT code, at the one k-point (¼, ¼, ¼) and at the film's own fixed lattice. r²SCAN found the structures, with the middle of a smooth cutoff at 330 eV in the searches and then at 540 eV. HSE06, DD-PBE0 and HISS are single points at those structures, at 510 eV. DD-PBE0 has 1/ε∞ = 0.288 of exact exchange, by the film's calculated ε∞, and HISS is a double range-separated hybrid. An even number of electrons was relaxed without spin, and then tested for a lower magnetic state in r²SCAN, but in the hybrids only at saddles with a narrow gap. \"HSE06, relaxed\" is no single point, but has each structure converged again in HSE06. At each charge DFT relaxed starting structures about the site, and for a full shell that stayed there a learned potential proposed more. The lowest form at the site was taken, which needn't be the lowest in the cell. Where hops were searched, it then settled, step by step, into any lower minimum that it reaches with its electrons kept, either over less than 0.2 eV or, if that minimum is no hop away, by a way no higher than its lowest hop. Values are for the settled form unless they say otherwise. H was searched throughout one sphere, of radius 3.5 Å about an O, so its forms lie at different places. At +1 it's a hydroxyl. At −1 it was searched as H⁻ on metal, and separately as a hydroxyl beside two electrons that metals trap within 4.2 Å of the H, and a level takes the lower of those in each method unless it says otherwise. That second search mostly began by drawing two metals together as the O between them made way. It had no learned potential, hops or settling, so how fast its form arises is unknown, and charge 0 wasn't started from it. A hop moves an O or H by over 1.5 Å to another site, or changes what an H is bonded to. It keeps any trapped electrons at every minimum and saddle on its way, and in r²SCAN has a barrier back of at least 0.15 eV. Its barrier is r²SCAN's highest saddle over the start, with no zero-point energy or correction for images. Where it has several, those within 0.1 eV of that one were tested too, and some lower ones, as where its prefactor is large. Its rate adds the waiting time over any of them that lengthens the wait by a quarter or more in some method. An untested one may still be the slowest. A rate is along that one way, and counts no time in any minimum but the start. A hop's end may fall further. A single hop may be undone, so these aren't the activation energies of diffusion. Climbing-image nudged elastic bands (NEBs) ran towards the likeliest neighbouring minima. A saddle was sought at each hump, and any that converged was relaxed down both sides, until saddles, or NEBs with no hump, joined the two ends, or a few rounds had run. The lowest hops found are given, with each sort of end in turn. Rates are from harmonic transition-state theory with quantum modes and no thermal expansion, times Skodje and Truhlar's tunnelling factor for a parabolic barrier. A prefactor is one saddle's rate divided by exp(−barrier/kT), so it includes the zero-point energy, which the barrier leaves out. Every method's rate has r²SCAN's prefactor, in which any other mode within 15 cm⁻¹ of zero counts as 15. The modes are the whole cell's, at the lower cutoff. Structures and charges are r²SCAN's. In, Ga and Zn count as bonded to O within 2.65, 2.35 and 2.5 Å, and to H within 2.45, 2.2 and 2.25. A bond to O is broken or made if it passes that by 0.15 Å on both sides. Coordinates are in Å from the O, the vacant site, the H or the middle of two H.", "film's_making": "The film is modelled by 8 cubic, periodic and stoichiometric cells of 154 atoms, with no surface and no hydrogen of their own. A learned potential cooled each from a melt, at 10 K/ps from 1,900 to 700 K, at no pressure. r²SCAN relaxed the cells to zero pressure, though a cube keeps a shear stress of about 1 GPa, and aged them: it put a vacancy (neutral, and +2) or a proton at each O, or a hydride beside each metal atom, relaxed, undid that and relaxed again, and kept any form that was over 0.04 eV lower with no O–O or metal–metal bond. A wider search can still find lower ones. A sputtered or ALD film isn't made so, and its structure may differ.", "known_errors": "At 34 sites r²SCAN's search was repeated with twice the effort and another seed. Of their 50 lowest barriers, 37 stayed within 0.05 eV. The rest moved by a median of 24%, and three several-fold, mostly as the defect began in another form. At the full cutoff and with opposite finite differences, 12 hops' r²SCAN prefactors moved by 0.08 of a decade (root mean square; 20%), but the harmonic approximation itself wasn't tested. Converged again in cells eight times as large, in r²SCAN at the lower cutoff, 61 barriers moved by 0.10 eV (root mean square; 12% of their mean), and most where the defect rearranges the film widely. Nine more had saddles whose filled level lay over r²SCAN's conduction edge or within 0.3 eV of it, and at least four of those ionised. Even with their electrons kept at the defect, the nine fell by 25% on average (17% in HSE06 at those structures), and two by over 75%. At the same structures, 31 r²SCAN barriers differed in VASP by 0.05 eV (root mean square; 6%). Against the RPA at the same structures, 36 barriers of defects with H were on average 12% lower in r²SCAN, and 7 to 8% in HSE06 and DD-PBE0, while HISS's scattered by 12%. For 24 of bare vacancies, the root mean square difference was 5% in HSE06 and DD-PBE0, 10% in r²SCAN and 14% in HISS. ", "lab_check": "We found no measurement of single hops in a film, or of H⁻'s, so only H⁺'s long-range diffusion was tested. For H⁺ in crystalline In₂O₃, HSE06's diffusivity at 450 °C was 6 times the measured one, within our bar of 30 times, but its activation energy was 44% (0.21 eV) too high, which misses our bar of 25%. In amorphous InGaZnO₄, HSE06's diffusivity (a geometric mean of eight cells) was off from four measured ones by a factor of 12 (from the logarithms' root mean square), within the bar of 30, being about 12 times too low at 100 °C and 19 times too high at 400. Its activation energy was 54% (0.44 eV) over the slope through those four, which misses the bar of 25%, and the other methods' were 46 to 68% over. The search was widened after the first comparison, in which HSE06 had a factor of 14 and 61%. The four are from one study, by way of a later paper's figure, of films rich in H whose ratio we took to be 1:1:1, and don't lie on one line: deuterium's slope up to 200 °C is 0.89 eV, and H's from 300 °C is 1.29. In crystalline ZnO, where we set no bar as measured slopes disagree, HSE06's diffusivity at 300 °C was about 85 times two measured ones, which traps may lower. Models of films' anneals and transistors' drift that were built on like calculations have missed their tests against measurements.", "cell": {"atoms": "In7 Ga21 Zn42 O84", "side_Å": 12.59, "film's_density_g/cm³": 5.44}, "site": "cell 7, site 102, an O that was chosen at random, apart from its cell's others", "charges": [{"charge": "+1", "start": {"hydrogen_is": "a hydroxyl", "hydrogen": [{"nearest_O_Å": 0.971, "next_O_Å": 2.6, "between_those_O_Å": 3.05, "nearest_O's_metals": "Ga at 1.93 Å (4 O), Zn at 2.09 Å (4 O)", "Bader_charge_e": 0.59}]}, "search": "16 relaxations at neighbouring places, 22 NEBs and 30 saddles, after pooling with another search in this cell", "hops": [{"hop": "the proton moves to another O", "saddles_on_the_way": 1, "H_moves_Å": [1.43], "film's_change": {"furthest_move": "In by 0.44 Å", "bonds_broken": "1 In–O"}, "saddle": {"its_unstable_mode_moves_most": "H", "hydrogen": [{"nearest_O_Å": 1.247, "next_O_Å": 1.27, "between_those_O_Å": 2.49, "nearest_O's_metals": "Ga at 1.94 Å (4 O), Zn at 2.06 Å (4 O), In at 2.39 Å (6 O)", "Bader_charge_e": 0.62}], "atoms_within_3.5_Å_of_the_moving_H_xyz": "H 0.00 0.00 0.00; O 0.13 -0.66 -1.05; O 0.12 0.40 1.20; Zn -0.72 -2.28 -0.11; Zn 1.43 -1.37 1.88; Ga -1.36 0.92 2.20; In 1.80 1.84 1.03; In 2.51 -0.44 -1.15; O 1.86 1.78 -1.11; O 2.74 -0.17 0.89; Ga -0.58 -0.92 -2.83; O -2.64 -1.80 -0.12; O 0.00 -2.75 1.62; O -0.71 3.14 0.01; O -2.84 1.07 1.14", "imaginary_wavenumber_cm⁻¹": 1222}, "end": {"hydrogen_is": "a hydroxyl", "hydrogen": [{"nearest_O_Å": 0.98, "next_O_Å": 2.16, "between_those_O_Å": 3.05, "nearest_O's_metals": "Ga at 1.89 Å (4 O), In at 2.27 Å (6 O), Zn at 2.47 Å (5 O)", "Bader_charge_e": 0.61}]}, "end_over_the_start_eV": {"r²SCAN": 0.13, "HSE06": 0.11, "DD-PBE0": 0.11, "HISS": 0.11, "HSE06, relaxed": 0.11}, "barrier_eV": {"r²SCAN": 0.59, "HSE06": 0.64, "DD-PBE0": 0.68, "HISS": 0.78, "HSE06, relaxed": 0.64}, "barrier's_range_across_methods": {"eV": 0.2, "percent_of_their_mean": 30}, "zero-point_change_eV": -0.15, "rates": {"100 °C": {"prefactor_THz": 1500.0, "log10_of_the_rate_per_second": {"r²SCAN": 7.3, "HSE06": 6.6, "DD-PBE0": 6.0, "HISS": 4.6, "HSE06, relaxed": 6.6}, "range_in_decades": 2.7, "H's_rate_over_D's": 7.4}, "250 °C": {"prefactor_THz": 240.0, "log10_of_the_rate_per_second": {"r²SCAN": 8.7, "HSE06": 8.2, "DD-PBE0": 7.8, "HISS": 6.8, "HSE06, relaxed": 8.2}, "range_in_decades": 1.9, "H's_rate_over_D's": 3.7}, "400 °C": {"prefactor_THz": 100.0, "log10_of_the_rate_per_second": {"r²SCAN": 9.6, "HSE06": 9.2, "DD-PBE0": 8.9, "HISS": 8.1, "HSE06, relaxed": 9.2}, "range_in_decades": 1.5, "H's_rate_over_D's": 2.8}}}, {"hop": "the proton moves to another O", "saddles_on_the_way": 2, "H_moves_Å": [4.05], "film's_change": {"furthest_move": "In by 0.43 Å", "bonds_broken": "1 In–O"}, "saddle": {"its_unstable_mode_moves_most": "H", "hydrogen": [{"nearest_O_Å": 1.259, "next_O_Å": 1.26, "between_those_O_Å": 2.46, "nearest_O's_metals": "Zn at 2.02 Å (4 O), Zn at 2.03 Å (4 O), In at 2.17 Å (6 O)", "Bader_charge_e": 0.6}], "atoms_within_3.5_Å_of_the_moving_H_xyz": "H 0.00 0.00 0.00; O 1.22 -0.29 0.11; O -1.00 0.77 0.05; In 1.14 1.86 0.40; Zn -2.27 -0.17 1.33; Ga -2.04 0.92 -1.54; O -2.53 -1.52 -0.07; Zn 2.17 -0.98 1.75; Zn 2.51 -0.93 -1.31; O 1.14 2.25 -1.66; O -1.00 0.24 -2.85; In -0.39 -1.71 -2.73; O 1.11 1.95 2.43; Zn 0.77 1.02 -3.11; O -0.51 -3.11 -1.27; Ga -1.63 -3.04 0.21; O 1.50 -0.86 -3.03", "imaginary_wavenumber_cm⁻¹": 1279}, "end": {"hydrogen_is": "a hydroxyl", "hydrogen": [{"nearest_O_Å": 0.971, "next_O_Å": 2.52, "between_those_O_Å": 3.36, "nearest_O's_metals": "Zn at 2.05 Å (4 O), Zn at 2.09 Å (4 O), In at 2.26 Å (5 O)", "Bader_charge_e": 0.58}]}, "end_over_the_start_eV": {"r²SCAN": -0.09, "HSE06": -0.1, "DD-PBE0": -0.11, "HISS": -0.14, "HSE06, relaxed": -0.11}, "barrier_eV": {"r²SCAN": 0.72, "HSE06": 0.77, "DD-PBE0": 0.8, "HISS": 0.9, "HSE06, relaxed": 0.77}, "barrier's_range_across_methods": {"eV": 0.18, "percent_of_their_mean": 23}, "zero-point_change_eV": -0.14, "other_saddles_that_slow_it": [{"over_r²SCAN's_highest_eV": {"r²SCAN": -0.12, "HSE06": -0.19, "DD-PBE0": -0.24, "HISS": -0.37}, "imaginary_wavenumber_cm⁻¹": 345, "zero-point_change_eV": 0.0, "prefactor_THz": {"100 °C": 5.0, "250 °C": 5.3, "400 °C": 5.5}}], "rates": {"100 °C": {"prefactor_THz": 1600.0, "log10_of_the_rate_per_second": {"r²SCAN": 4.5, "HSE06": 4.6, "DD-PBE0": 4.3, "HISS": 3.0, "HSE06, relaxed": 4.5}, "range_in_decades": 1.6, "H's_rate_over_D's": 2.1}, "250 °C": {"prefactor_THz": 260.0, "log10_of_the_rate_per_second": {"r²SCAN": 6.8, "HSE06": 6.8, "DD-PBE0": 6.6, "HISS": 5.7, "HSE06, relaxed": 6.8}, "range_in_decades": 1.1, "H's_rate_over_D's": 1.8}, "400 °C": {"prefactor_THz": 110.0, "log10_of_the_rate_per_second": {"r²SCAN": 8.1, "HSE06": 8.1, "DD-PBE0": 7.9, "HISS": 7.3, "HSE06, relaxed": 8.0}, "range_in_decades": 0.8, "H's_rate_over_D's": 1.7}}, "notes": ["Its rates, and H's over D's (in r²SCAN), count the other saddle given too, while the barrier and the prefactor beside them are those of r²SCAN's highest alone. A height over it is from single points at both saddles, as the search left them, with spin tested only at a narrow gap. Relaxed HSE06 takes HSE06's."]}, {"hop": "the proton moves to another O", "saddles_on_the_way": 2, "H_moves_Å": [2.95], "film's_change": {"furthest_move": "Zn by 1.06 Å", "move_over_0.5_Å": "1 Zn", "bonds_broken": "1 In–O and 1 Zn–O", "bonds_made": "1 Zn–O"}, "saddle": {"its_unstable_mode_moves_most": "H", "hydrogen": [{"nearest_O_Å": 1.22, "next_O_Å": 1.24, "between_those_O_Å": 2.39, "nearest_O's_metals": "Ga at 1.90 Å (4 O), Zn at 2.08 Å (4 O), In at 2.32 Å (5 O)", "Bader_charge_e": 0.6}], "atoms_within_3.5_Å_of_the_moving_H_xyz": "H 0.00 0.00 0.00; O 0.23 1.19 0.16; O -0.72 -1.00 0.07; Zn -0.84 0.39 1.75; Ga -0.57 1.46 -1.54; Ga 0.06 -2.64 0.37; O 0.58 0.64 -2.67; Zn -2.37 -1.11 -1.10; O -2.24 0.72 -1.76; In 1.22 -1.31 -2.54; O 3.09 -0.01 0.29; In 2.41 1.92 0.49; O -2.70 0.67 1.48; O 1.13 -2.75 -1.13; O -0.05 -0.29 3.33", "imaginary_wavenumber_cm⁻¹": 976}, "end": {"hydrogen_is": "a hydroxyl", "hydrogen": [{"nearest_O_Å": 0.983, "next_O_Å": 1.8, "between_those_O_Å": 2.76, "nearest_O's_metals": "Ga at 1.84 Å (4 O), Zn at 2.01 Å (4 O)", "Bader_charge_e": 0.61}]}, "end_over_the_start_eV": {"r²SCAN": 0.41, "HSE06": 0.43, "DD-PBE0": 0.44, "HISS": 0.46, "HSE06, relaxed": 0.43}, "barrier_eV": {"r²SCAN": 0.81, "HSE06": 0.82, "DD-PBE0": 0.84, "HISS": 0.89, "HSE06, relaxed": 0.82}, "barrier's_range_across_methods": {"eV": 0.08, "percent_of_their_mean": 10}, "zero-point_change_eV": -0.12, "rates": {"100 °C": {"prefactor_THz": 430.0, "log10_of_the_rate_per_second": {"r²SCAN": 3.7, "HSE06": 3.6, "DD-PBE0": 3.3, "HISS": 2.6, "HSE06, relaxed": 3.6}, "range_in_decades": 1.1, "H's_rate_over_D's": 5.0}, "250 °C": {"prefactor_THz": 120.0, "log10_of_the_rate_per_second": {"r²SCAN": 6.3, "HSE06": 6.2, "DD-PBE0": 6.0, "HISS": 5.5, "HSE06, relaxed": 6.2}, "range_in_decades": 0.8, "H's_rate_over_D's": 3.1}, "400 °C": {"prefactor_THz": 62.0, "log10_of_the_rate_per_second": {"r²SCAN": 7.8, "HSE06": 7.7, "DD-PBE0": 7.5, "HISS": 7.1, "HSE06, relaxed": 7.7}, "range_in_decades": 0.6, "H's_rate_over_D's": 2.5}}}, {"hop": "the proton moves to another O", "saddles_on_the_way": 1, "H_moves_Å": [2.32], "film's_change": {"furthest_move": "In by 0.58 Å", "move_over_0.5_Å": "1 In", "bonds_broken": "1 In–O"}, "saddle": {"its_unstable_mode_moves_most": "H", "hydrogen": [{"nearest_O_Å": 1.218, "next_O_Å": 1.3, "between_those_O_Å": 2.46, "nearest_O's_metals": "Zn at 2.10 Å (4 O), In at 2.29 Å (6 O), In at 2.34 Å (6 O), In at 2.49 Å (5 O)", "Bader_charge_e": 0.6}], "atoms_within_3.5_Å_of_the_moving_H_xyz": "H 0.00 0.00 0.00; O 0.83 0.89 0.01; O -0.44 -1.20 -0.20; In 2.01 -1.13 -0.03; Zn 0.68 0.92 -2.08; Ga -1.19 -1.57 -1.90; In 1.12 1.17 2.27; O -1.20 0.20 -2.64; O 2.08 -0.47 -2.03; O 2.10 -0.79 2.00; O -0.35 -0.14 2.99; O -1.36 2.54 1.17; Zn -1.31 -2.67 0.93; Zn -2.38 1.31 -1.61", "imaginary_wavenumber_cm⁻¹": 1215}, "end": {"hydrogen_is": "a hydroxyl", "hydrogen": [{"nearest_O_Å": 1.014, "next_O_Å": 1.64, "between_those_O_Å": 2.63, "nearest_O's_metals": "Zn at 2.19 Å (4 O), In at 2.22 Å (5 O), In at 2.34 Å (6 O)", "Bader_charge_e": 0.62}]}, "end_over_the_start_eV": {"r²SCAN": 0.02, "HSE06": -0.03, "DD-PBE0": -0.03, "HISS": -0.03, "HSE06, relaxed": -0.04}, "barrier_eV": {"r²SCAN": 0.83, "HSE06": 0.9, "DD-PBE0": 0.95, "HISS": 1.07, "HSE06, relaxed": 0.9}, "barrier's_range_across_methods": {"eV": 0.23, "percent_of_their_mean": 25}, "zero-point_change_eV": -0.16, "rates": {"100 °C": {"prefactor_THz": 2200.0, "log10_of_the_rate_per_second": {"r²SCAN": 4.1, "HSE06": 3.2, "DD-PBE0": 2.6, "HISS": 0.9, "HSE06, relaxed": 3.2}, "range_in_decades": 3.1, "H's_rate_over_D's": 7.3}, "250 °C": {"prefactor_THz": 340.0, "log10_of_the_rate_per_second": {"r²SCAN": 6.5, "HSE06": 5.9, "DD-PBE0": 5.4, "HISS": 4.3, "HSE06, relaxed": 5.9}, "range_in_decades": 2.2, "H's_rate_over_D's": 3.6}, "400 °C": {"prefactor_THz": 150.0, "log10_of_the_rate_per_second": {"r²SCAN": 7.9, "HSE06": 7.4, "DD-PBE0": 7.1, "HISS": 6.2, "HSE06, relaxed": 7.4}, "range_in_decades": 1.7, "H's_rate_over_D's": 2.7}}}]}, {"charge": "−1", "start": {"hydrogen_is": "H on metal", "hydrogen": [{"nearest_O_Å": 2.501, "its_metals": "Zn at 1.63 Å (3 O), Zn at 1.72 Å (3 O)", "Bader_charge_e": -0.43}]}, "search": "22 relaxations at neighbouring places, 14 NEBs and 21 saddles", "hops": [{"hop": "from H on metal to a hydroxyl", "saddles_on_the_way": 1, "H_moves_Å": [1.32], "film's_change": {"furthest_move": "Zn by 0.50 Å", "bonds_made": "1 Zn–O"}, "saddle": {"its_unstable_mode_moves_most": "H", "hydrogen": [{"nearest_O_Å": 1.268, "next_O_Å": 2.54, "between_those_O_Å": 2.87, "nearest_O's_metals": "Ga at 1.89 Å (4 O), Ga at 1.91 Å (4 O), Zn at 2.23 Å (5 O)", "Bader_charge_e": 0.16}], "atoms_within_3.5_Å_of_the_moving_H_xyz": "H 0.00 0.00 0.00; O -1.21 -0.12 0.36; Zn 1.74 -0.40 0.59; Zn 1.28 1.16 -1.25; Ga -1.79 -1.21 -1.10; Zn -1.27 2.08 0.05; Ga -0.96 -0.79 2.12; O 0.83 -0.83 2.26; O -0.24 2.30 -1.69; O -0.07 2.61 1.48; O -1.54 -0.25 -2.60; O -1.00 -2.80 -0.80; O 1.75 0.05 -2.80; Zn 1.80 2.57 1.11; O 2.96 0.92 1.25; Zn -1.99 1.59 -2.36", "imaginary_wavenumber_cm⁻¹": 1201}, "end": {"hydrogen_is": "a hydroxyl", "hydrogen": [{"nearest_O_Å": 1.017, "next_O_Å": 2.46, "between_those_O_Å": 2.83, "nearest_O's_metals": "Ga at 1.92 Å (4 O), Ga at 1.94 Å (4 O), Zn at 2.46 Å (5 O)", "Bader_charge_e": 0.49}], "trapped_electrons": {"of_the_highest_filled_level": "Zn with 3 O has 16% (and gains 0.49 e), Zn with 3 O has 15% (and gains 0.44 e)", "closest_of_those_metals": "Zn–Zn at 2.43 Å, against 3.18 in the perfect film"}}, "end_over_the_start_eV": {"r²SCAN": 1.16, "HSE06": 1.23, "DD-PBE0": 1.31, "HISS": 1.57, "HSE06, relaxed": 1.22}, "barrier_eV": {"r²SCAN": 1.32, "HSE06": 1.45, "DD-PBE0": 1.53, "HISS": 1.8, "HSE06, relaxed": 1.44}, "barrier's_range_across_methods": {"eV": 0.49, "percent_of_their_mean": 32}, "zero-point_change_eV": -0.11, "rates": {"100 °C": {"prefactor_THz": 270.0, "log10_of_the_rate_per_second": {"HSE06": -5.1, "DD-PBE0": -6.2, "HISS": -9.9, "HSE06, relaxed": -5.1}, "range_in_decades": 4.9, "H's_rate_over_D's": 2.1}, "250 °C": {"prefactor_THz": 120.0, "log10_of_the_rate_per_second": {"HSE06": 0.2, "DD-PBE0": -0.7, "HISS": -3.3, "HSE06, relaxed": 0.2}, "range_in_decades": 3.5, "H's_rate_over_D's": 1.7}, "400 °C": {"prefactor_THz": 83.0, "log10_of_the_rate_per_second": {"HSE06": 3.1, "DD-PBE0": 2.5, "HISS": 0.4, "HSE06, relaxed": 3.1}, "range_in_decades": 2.7, "H's_rate_over_D's": 1.6}}, "notes": ["At the saddle, in r²SCAN, the highest filled level lies over the conduction edge or within 0.3 eV of it, so in a larger cell the band may take its electrons.", "At the end, in r²SCAN, the highest filled level lies over the conduction edge or within 0.3 eV of it, so in a larger cell the band may take its electrons."]}, {"hop": "H moves among the metals", "saddles_on_the_way": 2, "H_moves_Å": [3.76], "film's_change": {"furthest_move": "O by 0.94 Å", "move_over_0.5_Å": "2 O and 2 Zn", "bonds_broken": "2 Zn–O", "bonds_made": "2 Zn–O"}, "saddle": {"its_unstable_mode_moves_most": "H", "hydrogen": [{"nearest_O_Å": 2.297, "its_metals": "Zn at 1.55 Å (3 O)", "Bader_charge_e": -0.33}], "atoms_within_3.5_Å_of_the_moving_H_xyz": "H 0.00 0.00 0.00; Zn -0.77 0.91 -0.99; O 1.01 -2.06 -0.10; O 0.20 -0.18 -2.54; Ga 0.15 -1.88 -1.72; Zn 1.88 0.64 -1.65; O 2.53 0.84 0.30; O -0.03 2.25 1.57; O -2.47 1.28 -0.23; Zn -1.93 1.89 1.47; O -2.08 0.16 2.45; O -0.55 2.67 -1.77; Zn 0.35 3.29 0.08; Zn -0.02 -3.11 1.16; In 3.02 -1.45 0.21; O 0.94 -0.44 3.26", "imaginary_wavenumber_cm⁻¹": 174}, "end": {"hydrogen_is": "H on metal", "hydrogen": [{"nearest_O_Å": 2.389, "its_metals": "Zn at 1.63 Å (3 O), Zn at 1.66 Å (3 O)", "Bader_charge_e": -0.41}]}, "end_over_the_start_eV": {"r²SCAN": 0.78, "HSE06": 0.77, "DD-PBE0": 0.79, "HISS": 0.84, "HSE06, relaxed": 0.77}, "barrier_eV": {"r²SCAN": 1.43, "HSE06": 1.5, "DD-PBE0": 1.53, "HISS": 1.6, "HSE06, relaxed": 1.51}, "barrier's_range_across_methods": {"eV": 0.17, "percent_of_their_mean": 11}, "zero-point_change_eV": -0.06, "rates": {"100 °C": {"prefactor_THz": 170.0, "log10_of_the_rate_per_second": {"r²SCAN": -5.1, "HSE06": -6.1, "DD-PBE0": -6.4, "HISS": -7.4, "HSE06, relaxed": -6.1}, "range_in_decades": 2.3, "H's_rate_over_D's": 1.3}, "250 °C": {"prefactor_THz": 150.0, "log10_of_the_rate_per_second": {"r²SCAN": 0.4, "HSE06": -0.3, "DD-PBE0": -0.6, "HISS": -1.3, "HSE06, relaxed": -0.4}, "range_in_decades": 1.6, "H's_rate_over_D's": 1.2}, "400 °C": {"prefactor_THz": 140.0, "log10_of_the_rate_per_second": {"r²SCAN": 3.4, "HSE06": 2.9, "DD-PBE0": 2.7, "HISS": 2.1, "HSE06, relaxed": 2.8}, "range_in_decades": 1.3, "H's_rate_over_D's": 1.2}}}]}], "note_on_the_runs": "A run of rough relaxations has up to four, with the time of all and the steps of the longest.", "run_times": ["rough r²SCAN relaxations of a search, in our DFT code, 10 runs (155 atoms): 120 to 548 s each on 8 vCPUs (AMD EPYC).", "rough r²SCAN bands, with their saddles and descents, in our DFT code, 36 runs (155 atoms): 100 to 2,436 s each on 8 vCPUs (AMD EPYC, Intel Xeon).", "a rough r²SCAN saddle and its descents, in our DFT code (155 atoms): 308 s on 4 vCPUs (AMD EPYC).", "r²SCAN saddle search and single point, in our DFT code, 6 runs (155 atoms): 260 to 341 s each on 8 vCPUs (AMD EPYC, AMD EPYC 9755).", "single points in HSE06, DD-PBE0, HISS, with the search for lower states, in our DFT code, 2 runs (155 atoms): 36 s each on one H100.", "HSE06 saddle search and single point, in our DFT code (155 atoms): 27 s on one H100.", "r²SCAN relaxation and single point, in our DFT code, 6 runs (155 atoms): 217 to 269 s each on 8 vCPUs (AMD EPYC, Intel Xeon).", "HSE06 relaxation and single point, in our DFT code (155 atoms): 21 s on one H100.", "the whole cell's rough r²SCAN force constants, by finite differences, in our DFT code, 7 runs (155 atoms): 133 to 168 s each on one H200.", "the whole cell's rough r²SCAN force constants, by finite differences, in our DFT code, 3 runs (155 atoms): 158 to 193 s each on one H100.", "single points in HSE06, DD-PBE0, HISS, with the search for lower states, in our DFT code, 10 runs (155 atoms): 35 to 63 s each on one H200.", "HSE06 saddle search and single point, in our DFT code, 5 runs (155 atoms): 22 to 29 s each on one H200.", "HSE06 relaxation and single point, in our DFT code, 5 runs (155 atoms): 19 to 35 s each on one H200.", "single points in r²SCAN, HSE06, DD-PBE0, HISS, with the search for lower states, in our DFT code, 4 runs (155 atoms): 39 to 41 s each on one H100."]}